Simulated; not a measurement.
{"step": "Co(tmeda)Cl2* → Co(CH3N(CH2)CH2CH2N(CH3)CH3)Cl2* + H*", "abbreviations": {"tmeda": "tetramethylethylenediamine, C6H16N2"}, "face": "CoSi₂(110)", "about": "Part of a network of reactions for the thermal atomic layer deposition of CoSi2 on itself. The slab was cut from the crystal at rev-vdW-DF2's lattice (a = 5.349 Å), and is 7.6 Å thick, with its lowest 60% of atoms held and Co and Si outermost. In rev-vdW-DF2 its surface energy is 16% above that of the lowest face that was tried, (111), at chemical potentials midway between those of the film's equilibria with its two neighbouring solids. In rev-vdW-DF2's tests of this slab with Cl, CO and an adatom, a finer k-mesh than the energies' moved an energy of adsorption by up to 0.03 eV (1.8%), a wider cell (where the site was the same) by 0.02 eV (1.3%), and more held layers by 0.03 eV (1.8%), where the percentages are of those energies' mean size.", "method": "Plane-wave PAW DFT in our DFT code. rev-vdW-DF2 made the structures and vibrations, from starts that learned potentials proposed, and r²SCAN+rVV10, optB88-vdW and RPBE are single points on those structures. optB88-vdW is close kin to rev-vdW-DF2, so their agreement shows little, and RPBE has no dispersion, so it binds large fragments too weakly. A star marks what is adsorbed. Each fragment is alone in its cell on a clean face, where a film that grows is crowded and rough. Energies are electronic, with no zero-point energy unless they say so. The slab is Co40Si80, with its lowest 72 atoms held, in a cell of 1.62 nm² by 27.5 Å, with a dipole correction. Its k-mesh is 2×2 shifted for structures and 2×2 shifted for energies, which are extrapolated from a Gaussian smearing of 0.2 eV. Each energy had a search for lower electronic states. rev-vdW-DF2's also tested for a magnet, and the other methods have spin only where it found one. Wavenumbers are with the slab held still, so by the reduced mass the stretch of a bond to one of its atoms is too low, by up to about half where that atom is much the lighter. Reactants and products are each at their lowest found, and apart, from runs that aren't among those timed here. For a metal complex that any cycle doses, a whole silane, H2, O2, O3 and N2O, that is only among the forms in which it lands from the gas. Free molecules and solids were relaxed in rev-vdW-DF2 too, in cells and meshes of their own, and each method has one cutoff for them and the slab. Atoms count as bonded within 1.22 times the sum of their covalent radii plus 0.1 Å, and hollows of different stacking aren't told apart.", "search": "The learned potential PET-MAD began 18 scans and 40 guesses with the bonds half made, and refined the lowest, which it also tried at 24 other places. Another learned potential climbed from 32 copies of the lowest tops. DFT tried 1 of the lowest paths, and a lower one may exist. Moves between sites and conformers are taken to be faster than the step. One calculator jumped between all these structures, which is the likely cause of any warning on its trajectory's energy.", "known_errors": ["Against 15 barriers of small molecules on Ru, Rh, Ir and NiAl, derived from measurements (three are those of functionals that match molecular beams, one of them RPBE), the mean absolute error was 0.41 eV (46% of the mean size) in rev-vdW-DF2, 0.50 (55%) in r²SCAN+rVV10, 0.35 (39%) in optB88-vdW and 0.16 (18%) in RPBE. On average rev-vdW-DF2 put the 7 from the gas 0.56 eV (77%) too low, the 5 splittings on the surface 0.29 eV (31%) too low and the 3 recombinations 0.28 eV (22%) too high. In rev-vdW-DF2, 29 differences between them of over 0.2 eV (0.87 on average) were 58% off, and 86% had the right sign. So rev-vdW-DF2 missed our pass mark (0.2 eV and 25%, with differences under 50% off and 85% right in sign). RPBE met it. Trends between faces are barely tested. No measured case had a halogen, a precursor or a large ligand, or was on Mo or a silicide.", "In all 26 whole reactions that were checked against tabulated enthalpies (of metal halides, carbonyls and RuO₄), all four methods put the way from the gaseous precursor to the film too far uphill, by a mean 1.6 to 1.9 eV a molecule (47% to 57% of the mean size). Their spread doesn't show this error, and how it's shared among the steps is unknown.", "A random 162 steps were searched again on PET-MAD alone, about three times as hard and from another seed. In rev-vdW-DF2 its top was over 0.1 eV lower (about 14% of a typical barrier) in 24, and that much higher in 11. Only 10 of the lower ones were converged saddles that lead to the products, and those were at most 0.5 eV lower.", "As a test of the program alone, VASP made r²SCAN+rVV10 single points on the same structures for 1099 steps of smaller fragments without spin. Its barriers differed from our DFT code's by a mean 0.004 eV (0.6% of their mean size), and by at most 0.03."], "outcome": "The top is a saddle that was converged on DFT's forces, with a negative curvature along its mode. DFT relaxations from its two sides gave the structures before and after it. Those could stop at 0.05 eV/Å, so either may be a shelf and no true minimum.", "top_above_the_reactants_eV": {"rev-vdW-DF2": 1.19, "r²SCAN+rVV10": 1.2, "optB88-vdW": 1.31, "RPBE": 1.39, "range": "0.20 eV, 16% of their mean size (0.12 eV without RPBE)"}, "top_above_the_free_molecule_eV": {"rev-vdW-DF2": -1.26, "r²SCAN+rVV10": -0.68, "optB88-vdW": -1.12, "RPBE": 1.33, "range": "2.59 eV, 236% of their mean size (0.58 eV without RPBE)", "signs": "differ, but only by RPBE's"}, "reaction_energy_eV": {"rev-vdW-DF2": -0.49, "r²SCAN+rVV10": -0.65, "optB88-vdW": -0.4, "RPBE": -0.23, "range": "0.42 eV, 95% of their mean size (0.25 eV without RPBE)", "signs": "agree"}, "rates": {"about": "By transition-state theory, at kT/h over the highest in free energy of the top and the two sides, with no tunnelling, diffusion or count of equivalent paths. Where two fragments meet, a constant is per site, and is to be multiplied by both coverages. The adsorbate's atoms vibrate harmonically on a rigid slab, with imaginary modes and those under 50 cm⁻¹ raised to that, which understates the entropy of what is loosely bound.", "°C": [200, 300, 400], "forward": {"rev-vdW-DF2_zero_point_change_to_the_top_eV": -0.15, "rev-vdW-DF2_prefactor_over_the_top_at_300_°C_per_s": "2.0e+12", "log10_rate_constant_per_s": {"rev-vdW-DF2": [1.2, 3.2, 4.6], "r²SCAN+rVV10": [1.1, 3.1, 4.5], "optB88-vdW": [0.0, 2.2, 3.7], "RPBE": [-1.0, 1.4, 3.1], "range": [2.2, 1.8, 1.5], "range_without_RPBE": [1.2, 1.0, 0.9]}}, "backward": {"rev-vdW-DF2_zero_point_change_to_the_top_eV": -0.03, "rev-vdW-DF2_prefactor_over_the_top_at_300_°C_per_s": "2.5e+13", "log10_rate_constant_per_s": {"rev-vdW-DF2": [-4.3, -1.1, 1.1], "r²SCAN+rVV10": [-6.1, -2.6, -0.2], "optB88-vdW": [-4.6, -1.4, 0.9], "RPBE": [-3.6, -0.6, 1.5], "range": [2.5, 2.0, 1.7], "range_without_RPBE": [1.8, 1.5, 1.3]}}, "from_the_gas": {"about": "Of an ideal gas that is trapped at every collision, and then either leaves or takes this step, on 15 sites a nm².", "collisions_per_site_and_s_at_10_Pa": [5100.0, 4700.0, 4300.0], "log10_chance_per_collision": {"rev-vdW-DF2": [0.0, 0.0, 0.0], "r²SCAN+rVV10": [-0.2, -1.1, -2.0], "optB88-vdW": [0.0, 0.0, 0.0], "RPBE": [-21.2, -18.8, -17.0], "range": [21.2, 18.8, 17.0], "range_without_RPBE": [0.2, 1.1, 2.0]}}}, "in_rev-vdW-DF2": {"apart": {"Co(tmeda)Cl2*": "Co to 2 Si; Cl to 1 Co (×2)", "Co(CH3N(CH2)CH2CH2N(CH3)CH3)Cl2*": "Co to 2 Co and 2 Si; C to 1 Si; N to 1 Si; Cl to 1 Co (×2)", "H*": "H to 1 Co and 1 Si"}, "along_the_path": {"before": {"eV_against_the_top_on_the_structures_mesh": -1.2, "parting_C2–H5_Å": 1.1, "bonded": "Co to 2 Si; Cl to 1 Co (×2)"}, "top": {"eV_against_the_top_on_the_structures_mesh": 0.0, "parting_C2–H5_Å": 1.66, "bonded": "Co to 2 Si; C to 1 Co; H to 1 Co; Cl to 1 Co and 1 Si (×2)"}, "after": {"eV_against_the_top_on_the_structures_mesh": -0.36, "parting_C2–H5_Å": 2.47, "bonded": "Co to 2 Si; C to 1 Co; H to 1 Co and 1 Si; Cl to 1 Co and 1 Si (×2)"}}, "at_the_top": {"bonds_to_the_slab_Å": {"Co1–Si(s)": [2.24, 2.28], "C2–Co(s)": [2.19], "H5–Co(s)": [1.52], "Cl26–Co(s)": [2.41], "Cl26–Si(s)": [2.64], "Cl27–Co(s)": [2.34], "Cl27–Si(s)": [2.72]}, "own_bonds_Å": {"Co1–N6": 2.21, "C2–N6": 1.49, "N6–C7": 1.48, "N6–C11": 1.49, "C11–C14": 1.52, "Co1–N17": 2.24, "C14–N17": 1.49, "N17–C18": 1.48, "N17–C22": 1.48, "Co1–Cl26": 2.28, "Co1–Cl27": 2.26}, "bader_charge_e": -0.83, "bader_charges_e": {"Co1": 0.3, "C2": 0.12, "N6": -0.92, "C7": 0.29, "C11": 0.29, "C14": 0.31, "N17": -0.93, "C18": 0.3, "C22": 0.3, "Cl26": -0.53, "Cl27": -0.53}, "work_function_eV": {"clean": 5.1, "with_it": 3.81}, "d_band_centre_of_the_bonded_atoms_when_clean_eV": -1.15, "largest_move_of_a_slab_atom_Å": 0.28, "wavenumbers_cm-1": "920i 53 65 73 96 103 114 152 173 189 193 195 203 212 224 232 251 261 270 289 298 309 326 387 430 441 451 474 488 540 585 754 761 796 903 926 954 989 1004 1032 1049 1085 1101 1116 1149 1163 1183 1216 1227 1263 1266 1326 1356 1390 1396 1409 1417 1427 1432 1435 1439 1444 1452 1453 1456 1903 2884 2891 2894 2895 2897 2901 2989 2993 2995 3004 3008 3036 3052 3053 3062", "structure_Å": "Co1 0.00 0.00 1.83; C2 0.53 -2.95 2.36; H3 -0.56 -3.04 2.31; H4 0.91 -3.79 2.98; H5 1.85 -3.19 1.38; N6 0.85 -1.65 3.02; C7 2.28 -1.63 3.36; H8 2.89 -1.64 2.45; H9 2.54 -0.72 3.92; H10 2.54 -2.52 3.97; C11 0.06 -1.49 4.28; H12 -0.98 -1.80 4.07; H13 0.45 -2.17 5.06; C14 0.10 -0.05 4.76; H15 -0.38 0.02 5.76; H16 1.14 0.28 4.89; N17 -0.56 0.88 3.81; C18 -0.04 2.25 3.97; H19 -0.52 2.91 3.23; H20 1.04 2.27 3.81; H21 -0.27 2.63 4.99; C22 -2.02 0.94 4.08; H23 -2.19 1.43 5.06; H24 -2.52 1.51 3.29; H25 -2.45 -0.07 4.11; Cl26 2.01 1.08 1.82; Cl27 -2.03 -0.99 1.73; Si(s) -1.10 0.94 0.06; Si(s) 0.85 -0.89 -0.04; Co(s) 0.88 -3.20 0.21; Co(s) 3.09 -0.04 -0.02; Si(s) 3.23 2.31 -0.17; Co(s) -3.39 -0.13 0.03"}}, "notes": ["Whatever has over nine atoms other than H is in a wider cell than the rest. Each energy is taken against its own cell's clean slab."], "run_times": ["a search for a fragment's poses with the learned potential PET-MAD (147 atoms): 3,874 s on 16 vCPUs (Intel Xeon).", "a search for a step's saddles with the learned potential PET-MAD (147 atoms): 2,577 s on 16 vCPUs (Intel Xeon).", "rev-vdW-DF2 search for a saddle and its ends in our DFT code, with the learned potential PET-MAD choosing the steps, 2 runs (147 atoms): 1,571 to 2,241 s each on 16 vCPUs (AMD EPYC, Intel Xeon).", "rev-vdW-DF2 relaxation of a slab in our DFT code (120 atoms): 55 s on 16 vCPUs (AMD EPYC).", "rev-vdW-DF2 single point on a slab in our DFT code, with a search for lower electronic states, 3 runs (120 to 147 atoms): 70 to 557 s each on 16 vCPUs (AMD EPYC, Intel Xeon).", "r²SCAN+rVV10 single point on a slab in our DFT code, with a search for lower electronic states, 2 runs (120 to 147 atoms): 206 to 239 s each on 16 vCPUs (AMD EPYC).", "optB88-vdW single point on a slab in our DFT code, with a search for lower electronic states, 2 runs (120 to 147 atoms): 33 to 67 s each on 16 vCPUs (AMD EPYC).", "RPBE single point on a slab in our DFT code, with a search for lower electronic states, 2 runs (120 to 147 atoms): 49 to 173 s each on 16 vCPUs (AMD EPYC, Intel Xeon).", "searches for saddles and their ends with a learned potential, and not DFT (147 atoms): 27 s on one shared H100.", "rev-vdW-DF2 force constants of an adsorbate by finite differences in our DFT code, 5 runs (147 atoms): 718 to 3,708 s each on 16 vCPUs (AMD EPYC, Intel Xeon)."]}